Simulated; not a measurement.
{"formula": "Bi3Sb2Te2", "space_group": "C2/m", "property": "Bader charges", "method": {"name": "r²SCAN+rVV10, with Bader's analysis of the density", "program": "our DFT code", "known_error": "In our tests on over 100 crystals, our DFT code's and VASP's mean charges of an element differed by 0.01 e in the median, and by about 0.3 e at most, in perchlorates, where our DFT code's match a calculation with all the electrons."}, "notes": ["Sites are numbered by element in the order of the structure's list, and are given only where an element's atoms differ by 0.05 e or more.", "A Bader charge is not an oxidation state: in a salt it's usually smaller, and in an alloy it also counts how the atoms share the space.", "Our own script averages the atoms' charges, and gives any maximum of the density on a bond between two like atoms of a non-metal or metalloid to those atoms.", "Electrons between the atoms, as in an electride, count as an atom's unless the density has a maximum there.", "The values leave out spin–orbit coupling."], "values": {"mean_charges_e": {"Bi": 0.51, "Sb": -0.22, "Te": -0.55}, "charges_of_unlike_sites_e": {"Bi1": 0.7, "Bi2": 0.42}, "mean_basin_volumes_Å3": {"Bi": 30.6, "Sb": 36.2, "Te": 39.6}}, "structure": {"cell": {"a": 15.59, "b": 4.449, "c": 7.494, "beta": 110.45}, "sites": [["Bi", "2a", 0, 0, 0], ["Bi", "4i", 0.3013, 0, 0.334], ["Sb", "4i", 0.0805, 0, 0.4476], ["Te", "4i", 0.3555, 0, 0.9791]], "relaxed_in": "r²SCAN+rVV10", "starting_structure": "a calculated one from the Alexandria database"}, "ground_state": {"method": "r²SCAN+rVV10", "program": "our DFT code", "energy_above_hull_meV_per_atom": 100, "magnetic_order": "none"}, "notes_on_the_results": {"notes": ["The remaining notes are on the crystal's structure and ground state.", "Spin–orbit coupling takes the ground state's density of states at the Fermi level from 0.25 to 0.42 per eV per atom."]}, "run_times": {"this_property": ["Our DFT code, r²SCAN+rVV10 single point with Bader charges (7 atoms, 432 k-points): 14 s on 16 vCPUs (AMD EPYC)."]}}